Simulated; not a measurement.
{"formula": "Ba3LaInS6", "space_group": "R-3c", "property": "electric field gradients and quadrupole couplings", "method": {"name": "r²SCAN+rVV10", "program": "dft", "known_error": "In our tests on 74 crystals, 83 quadrupole couplings of various elements lay typically 10% from the measured ones, and within 25% four times in five, though small ones can be far off."}, "notes": ["The gradients are for atoms at rest. Vzz is the tensor's principal value of largest size. A coupling is the size of eQVzz/h, for the isotope's tabulated quadrupole moment Q (Stone, IAEA, INDC(NDS)-0833, 2021).", "Spin–orbit coupling is left out, which can move the gradients at and beside In. In our tests it moved some heavy elements' by next to nothing, and Bi's in Bi₂Se₃ by over half.", "The remaining notes are on the crystal's structure and ground state.", "The gap in r²SCAN+rVV10 is typically 20 to 30% too narrow, by our tests."], "structure": {"cell": {"a": 12.141, "c": 14.146}, "sites": [["Ba", "18e", 0.3788, 0, 0.25], ["La", "6a", 0, 0, 0.25], ["In", "6b", 0, 0, 0], ["S", "36f", 0.0274, 0.1869, 0.388]], "relaxed_in": "r²SCAN+rVV10", "starting_structure": "a guess, made by putting other elements into another crystal's structure, and relaxing or resizing it with learned potentials"}, "values": {"sites": {"Ba": {"Vzz_1e21_V_per_m2": 4.74, "asymmetry": 0.47, "isotope": "137Ba", "quadrupole_coupling_size_MHz": 27.1, "highest_NQR_line_MHz": 14.0}, "La": {"Vzz_1e21_V_per_m2": -14.1, "asymmetry": 0.0, "isotope": "139La", "quadrupole_coupling_size_MHz": 70.3, "highest_NQR_line_MHz": 15.1}, "In": {"Vzz_1e21_V_per_m2": -1.81, "asymmetry": 0.0, "Vzz_axis": "along c", "isotope": "115In", "quadrupole_coupling_size_MHz": 33.9, "highest_NQR_line_MHz": 5.64}, "S": {"Vzz_1e21_V_per_m2": 5.38, "asymmetry": 0.23, "isotope": "33S", "quadrupole_coupling_size_MHz": 9.02, "highest_NQR_line_MHz": 4.55}}}, "ground_state": {"method": "r²SCAN+rVV10", "program": "dft", "energy_above_hull_meV_per_atom": 0, "magnetic_order": "none"}, "notes_on_the_results": {"notes": ["By Löwdin's projections, In's p orbital along the axis of Vzz holds 0.55 electrons, and the two across it 0.54 each on average. These counts move charge from anions to cations, so they compare only between sites with like neighbours, and to about 0.03 electron. In our tests an imbalance of under 0.2 electron followed the gradient poorly."]}, "run_times": {"this_property": ["r²SCAN+rVV10 single point with electric field gradients (22 atoms, 80 k-points): 10 s on 16 vCPUs (AMD EPYC).", "r²SCAN+rVV10 single point (22 atoms, 80 k-points): 15 s on 16 vCPUs (AMD EPYC).", "Together these used 6.7 vCPU-minutes."]}}